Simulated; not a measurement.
{"formula": "MoFeIr2", "space_group": "I4/mmm", "property": "relaxed structure and formation energy", "method": {"name": "r²SCAN", "program": "dft", "known_error": "On magnetic metals in our tests, it missed measured formation enthalpies by 0.08 eV per atom and volumes by 2% on average. Its competing phases and elements may have used any of our builds. Put on one zero, their energies agreed within 0.13 meV per atom in nine of ten, but about one magnetic run in fifty ended in another state."}, "notes": ["A learned potential took the relaxation's first steps, and DFT finished it. No distortion of lower symmetry was looked for, except any that an order of spins or orbitals brings, so the crystal may be unstable against one.", "The values with spin–orbit coupling rest on a further run, with no atom moved and the spins started along c. All the others leave it out.", "The hull is built from a list of measured and predicted phases of these elements, in the same method. Most of those were relaxed by a learned potential and then loosely by DFT, which in a few left the potential's cell as it was.", "In our tests the cohesive energies of 22 transition metals missed by 0.4 eV per atom on average, and a compound carries its elements' errors in proportion.", "The states at the Fermi level are averaged over about 0.1 eV.", "The formation energy is relative to bcc Mo, ferromagnetic bcc Fe and fcc Ir.", "Our list of phases has no other structure of this formula, so none was compared.", "r²SCAN puts the magnetic metals Cr, Fe and Co too low in energy beside many of their compounds, so one that has been made can seem unstable, most of all where that element is among its competing phases. In our tests, the formation energies of CoSb, Co₂P, Zr₂Co, HfCo₂, FeGe, FeSi and Cr₃Si lay about 0.1 to 0.2 eV per atom above measured ones, but those of Pt's alloys with Cr or Fe (CrPt₃, FePt, FePt₃ and Fe₃Pt) lay about as far below.", "r²SCAN can give a metal moments that are too large, or that the real one lacks, and can choose the wrong order."], "structure": {"cell": {"a": 3.868, "c": 7.5}, "sites": [["Mo", "2a", 0, 0, 0], ["Fe", "2b", 0, 0, 0.5], ["Ir", "4d", 0, 0.5, 0.25]], "relaxed_in": "r²SCAN", "before_relaxation": {"source": "a calculated one from the Alexandria database", "space_group": "I4/mmm", "cell": {"a": 3.869, "c": 7.583}, "sites": [["Mo", "2a", 0, 0, 0], ["Fe", "2b", 0, 0, 0.5], ["Ir", "4d", 0, 0.5, 0.25]]}}, "values": {"formation_energy_eV_per_atom": -0.235, "energy_above_hull_meV_per_atom": 57, "cohesive_energy_eV_per_atom": 6.37, "band_gap_eV": 0.0, "states_at_fermi_level_per_eV_per_atom": 0.6, "unenhanced_sommerfeld_coefficient_mJ_per_K2_per_mol_of_atoms": 1.41, "density_g_per_cm3": 15.87, "volume_Å3_per_atom": 14.02, "magnetic_order": "ferromagnetic", "kind_of_order_is_decided_in_this_method": true, "net_moment_μB_per_formula_unit": 2.65, "formation_energy_with_spin_orbit_eV_per_atom": -0.234, "band_gap_with_spin_orbit_eV": 0.0, "states_at_fermi_level_with_spin_orbit_per_eV_per_atom": 0.61, "dimensions_of_bonding": 3, "is_polar": false, "nearest_neighbours_Å": {"Fe–Ir": 2.69, "Mo–Ir": 2.69}, "neighbours": {"Mo": "8 Ir at 2.69 Å and 4 Fe at 2.73 Å [cuboctahedron]", "Fe": "8 Ir at 2.69 Å and 4 Mo at 2.73 Å [cuboctahedron]", "Ir": "4 Mo at 2.69 Å, 4 Fe at 2.69 Å and 4 Ir at 2.73 Å [cuboctahedron]"}, "shortest_distances_of_other_pairs_Å": {"Mo–Mo": 3.87, "Fe–Fe": 3.87}, "lowest_mixture_of_other_formulas": [{"formula": "MoIr2", "space_group": "Pnma", "share_of_atoms": 0.5, "formation_energy_eV_per_atom": -0.361, "structure_is_from": "Alexandria"}, {"formula": "Fe3Ir", "space_group": "P4/mmm", "share_of_atoms": 0.333, "formation_energy_eV_per_atom": -0.164, "structure_is_by_analogy": true}, {"formula": "MoIr", "space_group": "Pmma", "share_of_atoms": 0.167, "formation_energy_eV_per_atom": -0.34, "structure_is_from": "the Materials Project"}], "energy_above_that_mixture_meV_per_atom": 57}, "run_times": {"relaxation_and_ground_state": ["The learned potential PET-OMat, first guess at the structure, which DFT may not use (4 atoms): 8 s on 4 vCPUs (AMD EPYC).", "r²SCAN single point, 2 runs (4 atoms, spin-polarised): 6 s (147 k-points) and 16 s (600 k-points, light settings) on 4 vCPUs (AMD EPYC).", "r²SCAN relaxation (4 atoms, 800 k-points, spin-polarised, 5 steps): 17 s on 4 vCPUs (AMD EPYC).", "r²SCAN relaxation, 3 runs (spin-polarised): from 11 s (8 atoms, 384 k-points, 5 steps) to 22 s (16 atoms, 196 k-points, 4 steps) on 16 vCPUs (AMD EPYC), summing to 47 s.", "r²SCAN single point, 9 runs: from 5 s (4 atoms, 600 k-points, light settings) to 36 s (16 atoms, 200 k-points, spin-polarised, light settings) on 4 vCPUs (AMD EPYC), summing to 2.1 min.", "r²SCAN single point, 2 runs (16 atoms, spin-polarised): 16 s (256 k-points, light settings) and 43 s (972 k-points) on 16 vCPUs (AMD EPYC).", "r²SCAN single point with band energies (4 atoms, 3,888 k-points, bands at 301 k-points, spin-polarised): 13 s on 16 vCPUs (AMD EPYC).", "r²SCAN single point with density of states (4 atoms, 15×15×15 k-mesh, spin-polarised): 10 s on 16 vCPUs (AMD EPYC).", "r²SCAN+SOC single point with density of states (4 atoms, 15×15×15 k-mesh): 25 s on 16 vCPUs (AMD EPYC).", "Together these used 53 vCPU-minutes."]}}